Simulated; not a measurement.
{"formula": "Ag2Co3(P2O7)2", "space_group": "P-1", "property": "dielectric response", "method": {"name": "r²SCAN+U (U = 2.3 eV on Co) finite displacements for the vibrations and the Born charges, by forces and Berry phases, and HSE06 perturbation theory for the electronic permittivity, at 0 K, in its magnetic order", "program": "dft", "known_error": "In our tests of this method on magnetic insulators in which HSE06 gave a value, most of them with a U, the electronic permittivity was typically 5% from the measured one (12 crystals, whose mean errors reached 10%), and the static one typically 7% (15, many measured at room temperature, whose mean errors reached 21%)."}, "notes": ["Perturbation theory here doesn't take r²SCAN with spin, so the electronic permittivity is HSE06's, on the same structure.", "The indices and the reflectance, at normal incidence, hold well below the gap and above the vibrations, and the polarisability is by Clausius and Mossotti's relation. A single permittivity is a mean over directions, and the single index and the reflectance follow from the mean electronic permittivity. The principal indices are listed lowest first, and the birefringence is their spread.", "Tensors have x along a and y in the plane of a and b, and a Born tensor is that of the atom at its site's listed position, with a row for each direction of the field. An element's sites are numbered in the structure's order.", "The listed frequencies are harmonic, at Γ and transverse, with each degenerate set given once. Stability away from Γ wasn't calculated.", "The remaining notes are on the crystal's structure and ground state.", "In our tests on oxides, the gap in r²SCAN with a U missed measured ones by 0.5 eV on average, and was about as often too wide as too narrow.", "r²SCAN+U can choose the wrong magnetic order, or give one to a crystal that really has none."], "caution": "The crystal's structure or ground state is in some doubt; see the notes after the results.", "structure": {"cell": {"a": 5.326, "b": 6.421, "c": 16.422, "alpha": 81.02, "beta": 81.14, "gamma": 72.78}, "sites": [["Ag", "2i", 0.1067, 0.2689, 0.4767], ["Ag", "2i", 0.4052, 0.7309, 0.6315], ["Co", "2i", 0.0263, 0.6393, 0.3011], ["Co", "2i", 0.2015, 0.2824, 0.0872], ["Co", "2i", 0.2336, 0.9581, 0.841], ["P", "2i", 0.1791, 0.1031, 0.2793], ["P", "2i", 0.2932, 0.7818, 0.0418], ["P", "2i", 0.3622, 0.4261, 0.8248], ["P", "2i", 0.4217, 0.761, 0.4138], ["O", "2i", 0.0175, 0.0239, 0.727], ["O", "2i", 0.0397, 0.3073, 0.3226], ["O", "2i", 0.1192, 0.9855, 0.0809], ["O", "2i", 0.1588, 0.6029, 0.0499], ["O", "2i", 0.1742, 0.6494, 0.8438], ["O", "2i", 0.2134, 0.2849, 0.7959], ["O", "2i", 0.2816, 0.3463, 0.593], ["O", "2i", 0.2605, 0.613, 0.3977], ["O", "2i", 0.3066, 0.8678, 0.4927], ["O", "2i", 0.351, 0.1411, 0.1988], ["O", "2i", 0.3957, 0.5519, 0.2317], ["O", "2i", 0.3957, 0.9577, 0.3383], ["O", "2i", 0.4098, 0.8417, 0.9531], ["O", "2i", 0.4427, 0.3009, 0.9131]], "relaxed_in": "r²SCAN+U (U = 2.3 eV on Co)", "starting_structure": "a measured one from the Crystallography Open Database"}, "values": {"static_permittivity": 8.51, "electronic_permittivity": 3.15, "ionic_permittivity": 5.36, "refractive_index": 1.77, "principal_refractive_indices": [1.762, 1.775, 1.785], "birefringence": 0.022, "reflectance_below_the_gap": 0.078, "electronic_polarisability_Å3_per_formula_unit": 26.2, "static_permittivity_tensor": [[8.22, -0.12, 0.82], [-0.12, 8.07, -0.08], [0.82, -0.08, 9.23]], "electronic_permittivity_tensor": [[3.17, -0.01, -0.03], [-0.01, 3.15, 0], [-0.03, 0, 3.12]], "born_charges_e": [{"site": "Ag1", "mean": 1.39, "tensor": [[1.42, 0.06, 0.1], [0.03, 1.4, -0.04], [0.06, 0.02, 1.33]]}, {"site": "Ag2", "mean": 1.39, "tensor": [[1.4, 0.01, 0.03], [-0.08, 1.4, 0.03], [0.03, -0.02, 1.37]]}, {"site": "Co1", "mean": 2.44, "tensor": [[2.59, -0.07, -0.02], [-0.02, 2.43, 0], [0.01, -0.06, 2.29]]}, {"site": "Co2", "mean": 2.44, "tensor": [[2.46, 0, -0.26], [-0.06, 2.57, -0.07], [-0.3, -0.01, 2.29]]}, {"site": "Co3", "mean": 2.44, "tensor": [[2.43, 0.06, 0.03], [0.04, 2.46, -0.07], [-0.03, -0.05, 2.45]]}, {"site": "P1", "mean": 3.81, "tensor": [[3.64, 0.07, -0.09], [-0.18, 3.77, 0.08], [0.17, 0.12, 4.02]]}, {"site": "P2", "mean": 3.91, "tensor": [[3.64, -0.08, -0.1], [-0.07, 3.93, 0.18], [0.19, -0.05, 4.15]]}, {"site": "P3", "mean": 3.85, "tensor": [[3.83, -0.18, 0.35], [0.07, 3.88, 0.06], [-0.16, 0.03, 3.84]]}, {"site": "P4", "mean": 3.59, "tensor": [[3.67, -0.13, 0.15], [0.17, 3.69, -0.09], [-0.03, 0.03, 3.42]]}, {"site": "O1", "mean": -1.78, "tensor": [[-2.05, -0.53, -0.19], [-0.49, -1.92, -0.01], [-0.27, -0.06, -1.37]]}, {"site": "O2", "mean": -1.81, "tensor": [[-1.5, 0.03, 0.07], [0.05, -2.36, -0.51], [0.05, -0.41, -1.57]]}, {"site": "O3", "mean": -1.85, "tensor": [[-1.55, 0.3, 0.31], [0.23, -2.48, -0.6], [0.26, -0.54, -1.51]]}, {"site": "O4", "mean": -1.7, "tensor": [[-1.64, -0.67, 0.08], [-0.64, -2.2, 0.22], [0.03, 0.21, -1.25]]}, {"site": "O5", "mean": -1.84, "tensor": [[-1.64, 0.39, 0.23], [0.4, -2.56, -0.34], [0.23, -0.27, -1.33]]}, {"site": "O6", "mean": -1.8, "tensor": [[-1.96, -0.57, -0.48], [-0.64, -1.97, -0.05], [-0.45, -0.11, -1.47]]}, {"site": "O7", "mean": -1.73, "tensor": [[-2.39, 0.47, 0.17], [0.55, -1.42, -0.16], [0.02, -0.1, -1.4]]}, {"site": "O8", "mean": -1.78, "tensor": [[-2.08, -0.46, -0.23], [-0.59, -1.89, -0.23], [-0.2, -0.18, -1.37]]}, {"site": "O9", "mean": -1.7, "tensor": [[-1.43, 0.05, -0.01], [0.07, -1.68, -0.28], [0.12, -0.44, -2.0]]}, {"site": "O10", "mean": -1.78, "tensor": [[-1.74, 0.14, 0.51], [0.13, -1.17, 0.12], [0.55, 0.08, -2.43]]}, {"site": "O11", "mean": -1.71, "tensor": [[-2.01, 0.14, 0.61], [0.12, -1.23, -0.02], [0.78, 0.04, -1.89]]}, {"site": "O12", "mean": -1.99, "tensor": [[-1.48, 0.31, -0.56], [0.29, -2.16, 1.13], [-0.62, 1.03, -2.32]]}, {"site": "O13", "mean": -1.83, "tensor": [[-1.6, 0.18, 0.33], [0.15, -1.19, 0.06], [0.52, 0.11, -2.69]]}, {"site": "O14", "mean": -1.96, "tensor": [[-2.01, 0.48, -1.03], [0.46, -1.3, 0.59], [-0.98, 0.64, -2.56]]}], "infrared_active_frequencies_cm-1": [47, 58, 61, 70, 88, 91, 103, 109, 121, 128, 134, 137, 156, 165, 169, 174, 180, 183, 193, 197, 207, 211, 219, 235, 238, 252, 287, 298, 309, 314, 334, 348, 354, 374, 410, 415, 427, 437, 463, 488, 492, 509, 519, 528, 544, 556, 562, 571, 579, 594, 701, 732, 913, 942, 1011, 1014, 1031, 1039, 1048, 1056, 1065, 1083, 1119, 1122, 1163, 1178], "permittivity_that_each_adds": [0.33, 0.01, 0.02, 0.16, 0.17, 0.21, 0.2, 0.0, 0.11, 0.09, 0.15, 0.18, 0.15, 0.02, 0.05, 0.06, 0.18, 0.12, 0.14, 0.2, 0.32, 0.09, 0.24, 0.09, 0.25, 0.01, 0.22, 0.09, 0.09, 0.01, 0.03, 0.01, 0.02, 0.02, 0.0, 0.03, 0.01, 0.04, 0.01, 0.01, 0.02, 0.06, 0.21, 0.01, 0.12, 0.03, 0.01, 0.03, 0.03, 0.01, 0.02, 0.02, 0.15, 0.03, 0.03, 0.04, 0.01, 0.05, 0.11, 0.01, 0.03, 0.1, 0.0, 0.02, 0.05, 0.02], "other_optical_frequencies_cm-1": [42, 50, 56, 61, 74, 78, 91, 93, 101, 110, 118, 127, 137, 139, 146, 162, 167, 175, 181, 182, 189, 194, 200, 209, 210, 220, 242, 248, 258, 280, 293, 303, 319, 330, 350, 354, 375, 399, 406, 432, 443, 464, 489, 495, 512, 520, 543, 544, 565, 568, 581, 586, 597, 704, 734, 929, 936, 1012, 1016, 1029, 1042, 1048, 1052, 1057, 1072, 1102, 1128, 1152, 1193], "highest_polar_longitudinal_frequency_cm-1": 1229}, "ground_state": {"method": "r²SCAN+U", "program": "dft", "energy_above_hull_meV_per_atom": 0, "magnetic_order": "antiferromagnetic", "kind_of_order_is_decided_in_this_method": false}, "notes_on_the_results": {"notes": ["Of the 5.36 that the ions add to the mean permittivity, 0.33 comes from the vibration at 47 cm⁻¹ (kinetic energy 51% Ag, 23% O and 16% Co). The polar vibrations' mean frequency, weighted by what each adds and taken over inverse squares, is 124 cm⁻¹.", "The lowest optical vibration's kinetic energy is 54% Ag, 21% O, 15% Co and 11% P, and the highest one's 60% O and 39% P.", "The structure's symmetry forbids piezoelectricity.", "A comparison in PBEsol, with a U of 3.32 eV on Co, on the crystal relaxed again, gave no result. One of its runs stopped before its end. That relaxation, and any run in PBEsol with phonons or Berry phases, count in this record's times, but not in its values.", "The remaining notes are on the crystal's structure and ground state.", "The magnetic order is undecided, since the lowest states are too close to rank with confidence."]}, "run_times": {"this_property": ["r²SCAN+U finite-difference Γ-point phonons with their ground state (46 atoms, 30 k-points, spin-polarised): 3.7 h on 16 vCPUs (AMD EPYC).", "r²SCAN+U single point with Berry-phase polarisation, 139 runs (46 atoms, 60 k-points, spin-polarised): 1.7 to 3.6 min each on 16 vCPUs (AMD EPYC), summing to 5.5 h.", "HSE06 single point (46 atoms, 12 k-points, spin-polarised): 61 min on 16 vCPUs (AMD EPYC).", "HSE06 DFPT permittivity and Born charges with their ground state (46 atoms, 12 k-points, further k-points of its own for the field's response, spin-polarised): 27 min on 32 vCPUs (AMD EPYC).", "PBEsol+U single point, 2 runs (46 atoms, 24 k-points, spin-polarised): 3.8 to 4.8 min each on 4 vCPUs (Intel Xeon).", "PBEsol+U single point (46 atoms, 84 k-points, spin-polarised): 8 s on one H100 GPU.", "PBEsol+U search for the lowest filling of the orbitals (46 atoms, 6 k-points, spin-polarised, light settings): 5.3 min on 4 vCPUs (AMD EPYC 9R45).", "PBEsol+U relaxation (46 atoms, 24 k-points, spin-polarised, 8 steps): 10 min on 4 vCPUs (Intel Xeon 6975P-C).", "PBEsol+U single point with band energies (46 atoms, 84 k-points, bands at 75 k-points, spin-polarised): 3.0 min on 16 vCPUs (AMD EPYC).", "PBEsol+U single point with band energies (46 atoms, 84 k-points, bands at 14 k-points, spin-polarised): 9.6 min on 4 vCPUs (Intel Xeon 6975P-C).", "PBEsol+U DFPT Γ-point phonons, permittivity and Born charges with their ground state, unfinished (46 atoms, 30 k-points, spin-polarised): 3.4 h on 16 vCPUs (AMD EPYC).", "Together these used 235 vCPU-hours and 8 s of an H100."]}}